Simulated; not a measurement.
{"formula": "Hf3Cu4Ge2", "space_group": "P-62m", "property": "vacancy", "of": {"defect": "Hf vacancy", "charge": 0}, "method": {"name": "r²SCAN supercell, relaxed in a fixed cell", "program": "dft", "known_error": "In 25 pure metals the vacancy's energy was 0.3 eV from the measured one on average and up to 1.1 eV off; no alloy or metallic compound was checked, and of magnetic compounds only two oxides, whose O vacancies were 0.3 and 0.9 eV too high."}, "notes": ["It is in a supercell of 54 atoms that repeats every 10.2 Å.", "In the compound the chemical potential of Hf is at most its element's, and wherever it is lower, the vacancy costs less by as much.", "The values leave out spin–orbit coupling."], "values": {"formation_energy_with_its_atom_put_in_its_element_eV": 2.74, "the_same_with_no_atom_moved_eV": 3.05, "element_as": "hcp Hf (space group P6_3/mmc)", "change_of_net_moment_muB": 0.0}, "structure": {"cell": {"a": 6.338, "c": 3.981}, "sites": [["Hf", "3f", 0.4102, 0, 0], ["Cu", "1a", 0, 0, 0], ["Cu", "3g", 0.7607, 0, 0.5], ["Ge", "2d", "1/3", "2/3", 0.5]], "relaxed_in": "r²SCAN", "starting_structure": "a calculated one from the Materials Project"}, "ground_state": {"method": "r²SCAN", "program": "dft", "energy_above_hull_meV_per_atom": 0, "magnetic_order": "none"}, "notes_on_the_results": {"notes": ["Relaxing moves the nearest atoms: 7 Cu by between 0.32 Å inwards and 0.05 Å outwards; 4 Ge by 0.10 Å inwards.", "A learned potential (PET-OMat) gave DFT its first guess, and found no other low minimum by pushing the atoms around this vacancy. From the undistorted crystal, DFT reached the same energy."]}, "run_times": {"this_property": ["The learned potential PET-OMat, relaxations of a supercell with a vacancy (53 atoms, 1 defect position): 38 s on 16 vCPUs (AMD EPYC).", "r²SCAN relaxation in a fixed cell, 3 runs (3×3×3 k-mesh): from 72 s (54 atoms, 4 steps) to 2.0 min (53 atoms, 5 steps) on 16 vCPUs (AMD EPYC), summing to 4.6 min.", "r²SCAN single point, 6 runs (53 atoms): from 60 s (3×3×3 k-mesh) to 4.4 min (243 k-points) on 16 vCPUs (AMD EPYC), summing to 14 min.", "r²SCAN single point, 2 runs (9 atoms): 20 s (162 k-points) and 56 s (1,458 k-points) on 4 vCPUs (AMD EPYC).", "Together these used 5.3 vCPU-hours.", "Its runs, timed or not, include those on the perfect crystal, but not any shared ones behind its element's energy."]}}